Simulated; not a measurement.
{"formula": "MgZnTe2", "space_group": "R3m", "property": "Seebeck coefficient against doping and temperature", "of": {"carriers": "electrons"}, "method": {"name": "Boltzmann equation at a constant relaxation time, on HSE06's bands with spin–orbit coupling, as our own script fitted them to its levels and r²SCAN's", "program": "The DFT code and BoltzTraP2 26.3.1", "known_error": "In our only tests with gaps over 1 eV in r²SCAN, on three oxides and TiCoSb, whose gaps reach 2.2 eV, it fell short of all 14 measured coefficients, typically by a third."}, "notes": ["BoltzTraP2 interpolated the bands from 149 k-points that symmetry leaves distinct, and misses further points near the edges by about 1 meV.", "Each mass is that of one parabolic band with as many electrons and the same conductivity or Seebeck coefficient.", "The values without an axis are for grains of all orientations side by side.", "While one sign of carrier conducts, the coefficient depends on how the relaxation time changes with energy, and not on its length. The second set of values has scattering in proportion to the density of states, which in doped crystals missed measurements by more, nearly always falling short, and sometimes had the wrong sign.", "Doping only moves the Fermi level in the static crystal's bands, which is crude at 10²¹ per cm³. Phonon drag and polarons are left out, and whether the crystal can be so doped or so heated isn't calculated.", "The remaining notes are on the crystal's structure and ground state.", "The gap in r²SCAN+rVV10 is typically 20 to 30% too narrow, by our tests.", "With spin–orbit coupling a gap in r²SCAN+rVV10 is usually too narrow, so it needn't be nearer the real one than the gap without."], "caution": "Some of these results are doubtful; see the notes after them.", "structure": {"cell": {"a": 4.413, "c": 21.85}, "sites": [["Mg", "3a", 0, 0, 0], ["Zn", "3a", 0, 0, 0.4994], ["Te", "3a", 0, 0, 0.1277], ["Te", "3a", 0, 0, 0.6202]], "relaxed_in": "r²SCAN+rVV10", "starting_structure": "a calculated one from the Alexandria database"}, "values": {"net_doping_per_cm3": [1e+18, 1e+19, 1e+20, 1e+21], "seebeck_coefficient_microvolt_per_K": {"300 K": [-251, -93, -26, null], "600 K": [-342, -161, -55, null], "900 K": [-401, -214, -90, null]}, "seebeck_coefficient_with_scattering_by_density_of_states_microvolt_per_K": {"300 K": [-202, -57, -4, null], "600 K": [-286, -110, -10, null], "900 K": [-337, -151, -18, null]}, "seebeck_coefficient_by_axis_microvolt_per_K": {"a": {"300 K": [-252, -94, -28, null], "600 K": [-344, -163, -57, null], "900 K": [-404, -216, -92, null]}, "c": {"300 K": [-248, -89, -20, null], "600 K": [-336, -154, -43, null], "900 K": [-390, -202, -79, null]}}, "conductivity_over_relaxation_time_1e18_per_ohm_m_s": {"300 K": [0.19, 1.7, 12, null], "600 K": [0.17, 1.6, 12, null], "900 K": [0.16, 1.5, 12, null]}, "conductivity_over_relaxation_time_by_axis_1e18_per_ohm_m_s": {"a": {"300 K": [0.21, 2.0, 15, null], "600 K": [0.2, 1.9, 15, null], "900 K": [0.19, 1.8, 14, null]}, "c": {"300 K": [0.13, 1.2, 6.8, null], "600 K": [0.11, 1.1, 6.5, null], "900 K": [0.1, 0.96, 6.3, null]}}, "fermi_level_above_the_conduction_band_bottom_eV": {"300 K": [0.0, 0.1, 0.41, null], "600 K": [-0.07, 0.08, 0.4, null], "900 K": [-0.16, 0.04, 0.38, null]}, "conductivity_mass_in_electron_masses": {"300 K": [0.15, 0.16, 0.23, null], "600 K": [0.16, 0.17, 0.23, null], "900 K": [0.18, 0.18, 0.24, null]}, "seebeck_mass_in_electron_masses": {"300 K": [0.15, 0.15, 0.19, null], "600 K": [0.15, 0.16, 0.2, null], "900 K": [0.16, 0.17, 0.23, null]}, "highest_power_factor_over_relaxation_time_1e10_W_per_m_K2_s": {"300 K": 1.6, "600 K": 4.3, "900 K": 13}, "doping_at_that_power_factor_per_cm3": {"300 K": 5e+18, "600 K": 2e+19, "900 K": 2e+20}, "seebeck_coefficient_at_that_power_factor_microvolt_per_K": {"300 K": -135, "600 K": -134, "900 K": -85}, "with_a_coefficient_of_at_least_100_microvolt_per_K": {"highest_power_factor_over_relaxation_time_1e10_W_per_m_K2_s": {"900 K": 8.8}, "doping_at_that_power_factor_per_cm3": {"900 K": 7e+19}, "seebeck_coefficient_at_that_power_factor_microvolt_per_K": {"900 K": -101}}, "gap_of_these_bands_eV": 2.04}, "ground_state": {"method": "r²SCAN+rVV10", "program": "dft", "energy_above_hull_meV_per_atom": 24, "magnetic_order": "none"}, "notes_on_the_results": {"notes": ["The bands are r²SCAN's, corrected by a fit to HSE06's own levels at 56 k-points. Near the edges the fit misses a point that is left out of it by about 1 meV, on average.", "The bands have a gap of 2.04 eV, against a gap of 1.65 eV in r²SCAN with spin–orbit coupling.", "Within 0.3 eV of their bottom, the conduction bands have minima at Γ (one valley).", "A null Seebeck coefficient at one doping is where the Fermi level would lie over 0.5 eV beyond the gap, which wasn't calculated.", "The highest power factor is sought among the dopings of 10¹⁷ to 10²¹ per cm³ that give the coefficient the carriers' own sign, and leave the Fermi level within 0.5 eV of the gap. At 900 K it is still rising at one of those limits. At 900 K its coefficient is under 100 μV/K in size, so the carriers' own conduction of heat would leave a poor thermoelectric.", "The remaining notes are on the crystal's structure and ground state.", "Another structure of this formula, one from Alexandria in space group I-42d, lies 9 meV per atom below the crystal."]}, "run_times": {"this_property": ["r²SCAN single point, 2 runs (4 atoms): 5 s (108 k-points) and 7 s (338 k-points) on 4 vCPUs (AMD EPYC).", "r²SCAN single point with band energies, 2 runs (4 atoms, 108 k-points): 6 s (bands at 3 k-points) and 9 s (bands at 68 k-points) on 4 vCPUs (AMD EPYC).", "r²SCAN+SOC single point with band energies, 5 runs (4 atoms, 108 k-points): from 9 s (bands at 13 k-points) to 24 s (bands at 42 k-points) on 4 vCPUs, summing to 78 s.", "r²SCAN+SOC single point with band energies (4 atoms, 108 k-points, bands at 70 k-points): 9 s on 16 vCPUs (AMD EPYC).", "Gaussian-process model of a hybrid's correction to the bands, 3 runs: 1 s each on 4 vCPUs (Intel Xeon), summing to 3 s.", "HSE06+SOC single point with band energies, 2 runs (4 atoms, 49 k-points, light settings): 56 s (bands at 20 k-points) and 87 s (bands at 28 k-points) on 16 vCPUs (AMD EPYC).", "BoltzTraP2, band interpolation and Boltzmann transport (4 atoms, 12 bands, 149 irreducible k-points): 13 s on 4 vCPUs (Intel Xeon).", "BoltzTraP2, band interpolation and search for valleys (4 atoms, 12 bands, 149 irreducible k-points): 11 s on 4 vCPUs (Intel Xeon).", "Together these used 49 vCPU-minutes."]}}